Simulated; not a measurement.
{"formula": "Na3YSc2S6", "space_group": "C2/m", "property": "spin–orbit splittings at the band edges", "method": {"name": "r²SCAN with spin–orbit coupling", "program": "dft", "known_error": "In our tests on 11 semiconductors with no atom heavier than tellurium, r²SCAN's split-off energies were typically 5% under the measured ones (in Carrier and Wei, arXiv:cond-mat/0403409), while its gaps are usually too narrow, and its spin splittings have had only one test against measurement (Sakano et al., arXiv:1205.3005)."}, "notes": ["The bands, and so the gap, were made self-consistent with spin–orbit coupling, with no atom moved.", "The crystal has an inversion, which with time reversal keeps every level twofold, so no band's spins are split.", "Coordinates of k are in the reciprocal axes of the conventional cell.", "The remaining notes are on the crystal's structure and ground state.", "The gap in r²SCAN is typically 20 to 30% too narrow, by our tests."], "structure": {"cell": {"a": 6.64, "b": 11.504, "c": 6.951, "beta": 108.61}, "sites": [["Na", "2a", 0, 0, 0], ["Na", "4g", 0, 0.3347, 0], ["Y", "2d", 0, 0.5, 0.5], ["Sc", "4h", 0, 0.167, 0.5], ["S", "4i", 0.2278, 0, 0.7212], ["S", "8j", 0.2467, 0.327, 0.7205]], "relaxed_in": "r²SCAN", "starting_structure": "a calculated one from the Alexandria database"}, "values": {"r²SCAN_gap_without_the_coupling_eV": 2.25, "r²SCAN_gap_with_the_coupling_eV": 2.22, "valence_top_at": "Γ", "conduction_bottom_at": "zone-boundary point k = (0, 1, 0)", "valence_spin_splitting_meV": 0, "valence_spin_splitting_coefficient_α_eV_Å": 0, "conduction_spin_splitting_meV": 0, "conduction_spin_splitting_coefficient_α_eV_Å": 0}, "ground_state": {"method": "r²SCAN", "program": "dft", "energy_above_hull_meV_per_atom": 8, "magnetic_order": "none"}, "notes_on_the_results": {"notes": ["Without the coupling, the valence edge at Γ has three levels within 264 meV. With it, the second pair of levels there lies 59 meV lower than the first, and the third 304 meV lower. The closest fit to one threefold level has a split-off energy of 100 meV. That doesn't count as a value, since unrelated levels can fit an energy so far under their spread by chance.", "Without the coupling, the conduction edge isn't a threefold level that lies clear of the other bands, so it gets no split-off energy."]}, "run_times": {"this_property": ["r²SCAN+SOC single point with band energies (12 atoms, 36 k-points, with a search for the band edges over many further k-points): 13 s on 16 vCPUs (Intel Xeon)."]}}